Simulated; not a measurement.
{"formula": "NiP4O11", "space_group": "P2_1/c", "property": "orbital make-up of the electronic states", "method": {"name": "r²SCAN+U (U = 2.4 eV on Ni), with Löwdin's projections of the states", "program": "our DFT code", "known_error": "In our tests on eleven compounds of Cr to Ni, VASP's U, which acts on other orbitals than our DFT code's, gave the d states 1 to 9 points more of the valence edge, in one made the lowest empty state another band's, and moved the d states' centre up by up to 0.4 eV and the anion's p down by up to 0.6 in the five where those were compared, while another choice of orbitals often changes a share by 10 to 60% of itself."}, "notes": ["Our DFT code projects the states on free atoms' orbitals, made orthogonal by Löwdin's method, and our own script averages over energy, so counts and shares are approximate.", "A shell's centre is the mean energy of the middle 80% of its filled states, over all its element's atoms, and its marks are the means around their 10% and 90% points. Its count includes its share of the bonds, so a formally empty shell has one too.", "Energies are from the valence-band top, and states are counted down to −12 eV. A shell may have gaps between its marks, so its centre is a mean and needn't be a level. Weight in a distant band can pull a mark far out, and the centre too.", "The U lowers the filled states of the shell that it acts on and raises the empty ones, so these figures depend on its size.", "The shares of the highest filled and the lowest empty state are means over any states that are degenerate with them. Those within 0.3 eV can differ, since a flatter band nearby can outweigh that state.", "The rest of the states lies in shells that aren't named, such as most elements' outer s, or in no orbital, as between the atoms. Most metals' empty p shells aren't projected on, so their neighbours' counts and shares take in part of that weight.", "The remaining notes are on the crystal's structure and ground state.", "In our tests on oxides of divalent Mn or Ni, the gap in r²SCAN with a U was mostly too narrow, by up to 1.8 eV.", "r²SCAN+U can choose the wrong magnetic order, or give one to a crystal that really has none."], "caution": "Some of these results are doubtful; see the notes after them.", "values": {"filled_shells": {"Ni 3d": {"electrons_per_atom": 8.1, "centre_eV": -1.62, "lower_mark_eV": -4.6, "upper_mark_eV": -0.2}, "P 3p": {"electrons_per_atom": 1.1, "centre_eV": -6.36, "lower_mark_eV": -10.3, "upper_mark_eV": -2.0}, "O 2p": {"electrons_per_atom": 4.9, "centre_eV": -3.6, "lower_mark_eV": -7.9, "upper_mark_eV": -0.9}}, "shares_within_0.3_eV_of_the_valence_band_top_percent": {"Ni 3d": 53, "O 2p": 44, "P 3p": 1, "the rest": 2}, "shares_within_0.3_eV_of_the_conduction_band_bottom_percent": {"Ni 3d": 85, "O 2p": 5, "P 3p": 2, "the rest": 7}, "shares_of_the_highest_filled_state_percent": {"Ni 3d": 55, "O 2p": 43, "P 3p": 1, "the rest": 1}, "shares_of_the_lowest_empty_state_percent": {"Ni 3d": 84, "O 2p": 4, "P 3p": 3, "the rest": 8}, "other_spins_edge_below_the_valence_band_top_eV": 0.27, "other_spins_edge_above_the_conduction_band_bottom_eV": 0.54, "top_and_bottom_have_opposite_spins": false}, "structure": {"cell": {"a": 9.407, "b": 8.044, "c": 13.187, "beta": 123.54}, "sites": [["Ni", "4e", 0.2473, 0.0147, 0.2806], ["P", "4e", 0.1367, 0.1131, 0.8251], ["P", "4e", 0.3153, 0.6123, 0.2552], ["P", "4e", 0.3307, 0.6256, 0.0428], ["P", "4e", 0.3307, 0.5003, 0.5729], ["O", "4e", 0.0113, 0.5799, 0.6675], ["O", "4e", 0.1504, 0.242, 0.264], ["O", "4e", 0.1702, 0.5533, 0.2693], ["O", "4e", 0.2274, 0.5412, 0.9244], ["O", "4e", 0.2465, 0.071, 0.1281], ["O", "4e", 0.2515, 0.568, 0.1209], ["O", "4e", 0.2751, 0.6793, 0.5205], ["O", "4e", 0.3075, 0.1045, 0.9643], ["O", "4e", 0.3655, 0.7135, 0.7897], ["O", "4e", 0.4675, 0.0134, 0.8374], ["O", "4e", 0.4822, 0.118, 0.3797]], "relaxed_in": "r²SCAN+U (U = 2.4 eV on Ni)", "starting_structure": "a measured one from the Crystallography Open Database"}, "ground_state": {"method": "r²SCAN+U", "program": "our DFT code", "energy_above_hull_meV_per_atom": 0, "magnetic_order": "ferromagnetic", "kind_of_order_is_decided_in_this_method": false}, "notes_on_the_results": {"notes": ["What a shell has below the lowest energy that is counted, as in the 2s bands of N, O and F, is left out, so its count can be short. That limit may run through a band here, so the marks and centres of P 3p may depend on it.", "The remaining notes are on the crystal's structure and ground state.", "The magnetic order is undecided, since the lowest states are too close to rank with confidence."]}, "run_times": {"this_property": ["Our DFT code, r²SCAN+U single point with density of states (64 atoms, 3×3×3 k-mesh, 210-point k-mesh for the density of states, spin-polarised): 5.5 min on 16 vCPUs (AMD EPYC)."]}}